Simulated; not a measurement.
{"formula": "C4H12F2Ga2N2O8P2", "space_group": "P-1", "property": "Seebeck coefficient against doping and temperature", "of": {"carriers": "electrons"}, "method": {"name": "Boltzmann equation at a constant relaxation time, on r²SCAN's bands with spin–orbit coupling and without rVV10", "program": "The DFT code and BoltzTraP2 26.3.1", "known_error": "In our only tests with gaps over 1 eV in r²SCAN, on three oxides and TiCoSb, whose gaps reach 2.2 eV, it fell short of all 14 measured coefficients, typically by a third. Our checks add no k-points between the lines that a note describes, so a value can occasionally be off by several times what they show, above all where many bands cross near an edge, as in a supercell."}, "notes": ["Each mass is that of one parabolic band with as many electrons and the same conductivity or Seebeck coefficient.", "The values without an axis are for grains of all orientations side by side. In so low a symmetry the axes are the conductivity's principal ones, which are found anew at each doping and temperature.", "While one sign of carrier conducts, the coefficient depends on how the relaxation time changes with energy, and not on its length. The second set of values has scattering in proportion to the density of states, which in doped crystals missed measurements by more, nearly always falling short, and sometimes had the wrong sign.", "The highest power factor is sought among the dopings of 10¹⁷ to 10²¹ per cm³ that give the coefficient the carriers' own sign, and leave the Fermi level within 0.5 eV of the gap.", "Doping only moves the Fermi level in the static crystal's bands, which is crude at 10²¹ per cm³. Phonon drag and polarons are left out, and whether the crystal can be so doped or so heated isn't calculated.", "The remaining notes are on the crystal's structure and ground state.", "The gap in r²SCAN+rVV10 is typically 20 to 30% too narrow, by our tests."], "structure": {"cell": {"a": 5.037, "b": 6.295, "c": 8.88, "alpha": 77.1, "beta": 79.74, "gamma": 89.31}, "sites": [["N", "2i", 0.1438, 0.4997, 0.3458], ["H", "2i", -0.0072, 0.4652, 0.2889], ["H", "2i", 0.07, 0.8358, 0.2949], ["H", "2i", 0.1974, 0.1664, 0.438], ["H", "2i", 0.2627, 0.7487, 0.4449], ["H", "2i", 0.3235, 0.5154, 0.2656], ["H", "2i", 0.3396, 0.3477, 0.5295], ["Ga", "2i", 0.3335, 0.8061, 0.8571], ["C", "2i", 0.0897, 0.7087, 0.3972], ["C", "2i", 0.1642, 0.3148, 0.4809], ["P", "2i", 0.2383, 0.2746, 0.9371], ["O", "2i", 0.0712, 0.7531, 0.0378], ["O", "2i", 0.3183, 0.2558, 0.0994], ["O", "2i", 0.3165, 0.5002, 0.8265], ["O", "2i", 0.381, 0.111, 0.8499], ["F", "2i", 0.2653, 0.8763, 0.6593]], "relaxed_in": "r²SCAN+rVV10", "starting_structure": "a measured one from the Crystallography Open Database"}, "values": {"net_doping_per_cm3": [1e+18, 1e+19, 1e+20, 1e+21], "seebeck_coefficient_microvolt_per_K": {"300 K": [-453, -259, -97, -20], "600 K": [-545, -348, -164, -41], "900 K": [-598, -400, -210, -60]}, "seebeck_coefficient_with_scattering_by_density_of_states_microvolt_per_K": {"300 K": [-406, -214, -64, -16], "600 K": [-493, -297, -118, -30], "900 K": [-545, -348, -162, -43]}, "seebeck_coefficient_by_axis_microvolt_per_K": {"best conducting": {"300 K": [-454, -260, -99, -23], "600 K": [-549, -352, -170, -46], "900 K": [-605, -407, -218, -66]}, "second": {"300 K": [-453, -259, -98, -22], "600 K": [-547, -350, -168, -43], "900 K": [-602, -404, -215, -62]}, "third": {"300 K": [-450, -256, -91, -2], "600 K": [-532, -335, -146, -7], "900 K": [-572, -374, -180, -18]}}, "conductivity_over_relaxation_time_1e18_per_ohm_m_s": {"300 K": [0.039, 0.39, 3.7, 28], "600 K": [0.037, 0.37, 3.6, 28], "900 K": [0.035, 0.35, 3.4, 27]}, "conductivity_over_relaxation_time_by_axis_1e18_per_ohm_m_s": {"best conducting": {"300 K": [0.049, 0.49, 4.7, 41], "600 K": [0.047, 0.47, 4.6, 41], "900 K": [0.046, 0.46, 4.5, 40]}, "second": {"300 K": [0.043, 0.43, 4.2, 35], "600 K": [0.042, 0.41, 4.0, 34], "900 K": [0.04, 0.4, 3.9, 33]}, "third": {"300 K": [0.025, 0.25, 2.3, 7.9], "600 K": [0.023, 0.22, 2.1, 7.8], "900 K": [0.02, 0.19, 1.8, 7.6]}}, "fermi_level_above_the_conduction_band_bottom_eV": {"300 K": [-0.07, -0.01, 0.1, 0.42], "600 K": [-0.2, -0.08, 0.08, 0.42], "900 K": [-0.35, -0.17, 0.04, 0.42]}, "conductivity_mass_in_electron_masses": {"300 K": [0.72, 0.72, 0.75, 1.0], "600 K": [0.76, 0.76, 0.78, 1.0], "900 K": [0.8, 0.8, 0.83, 1.0]}, "seebeck_mass_in_electron_masses": {"300 K": [0.73, 0.73, 0.74, 0.68], "600 K": [0.74, 0.74, 0.75, 0.68], "900 K": [0.75, 0.75, 0.75, 0.68]}, "highest_power_factor_over_relaxation_time_1e10_W_per_m_K2_s": {"300 K": 3.7, "600 K": 9.9, "900 K": 17}, "doping_at_that_power_factor_per_cm3": {"300 K": 6e+19, "600 K": 1e+20, "900 K": 2e+20}, "seebeck_coefficient_at_that_power_factor_microvolt_per_K": {"300 K": -131, "600 K": -138, "900 K": -150}, "gap_of_these_bands_eV": 5.59}, "ground_state": {"method": "r²SCAN+rVV10", "program": "dft", "energy_above_hull_meV_per_atom": 65, "magnetic_order": "none"}, "notes_on_the_results": {"notes": ["The bands have a gap of 5.59 eV, against a gap of 5.59 eV without spin–orbit coupling.", "Within 0.3 eV of their bottom, the conduction bands have minima at Γ (one valley).", "The sums count the calculated bands' states within 1.2 eV of the band edges, with BoltzTraP2's limit on the Fermi function's argument (fd._FD_XMAX) set to 60. For the second set, our script finds the mean squared velocity at each energy in bins of 0.005 meV, on up to eight randomly shifted k-meshes.", "BoltzTraP2 interpolated the bands from 610 k-points that symmetry leaves distinct, and misses further points near the edges by about 1 meV. The crystal's lattice planes lie up to 8.5 Å apart, so each k-point near a band edge was put on a line of 16 across the zone, at right angles to those planes. As a check, the sums were repeated with lines of half as many, and with a Fourier series that is smoother from one line to the next, each time with other random shifts. That changes the given tables of Seebeck coefficients and conductivities by 1% or less, with a coefficient's size taken as at least 86 μV/K and at most 500."]}, "run_times": {"this_property": ["r²SCAN single point, 2 runs (32 atoms): 8 s (40 k-points) and 14 s (160 k-points) on 16 vCPUs (AMD EPYC).", "r²SCAN single point with band energies, 2 runs (32 atoms, 40 k-points): 9 s (bands at 21 k-points) and 18 s (bands at 100 k-points) on 16 vCPUs (AMD EPYC).", "r²SCAN+SOC single point with band energies, 3 runs (32 atoms, 40 k-points): from 47 s (bands at 20 k-points) to 94 s (bands at 119 k-points) on 16 vCPUs (Intel Xeon), summing to 3.4 min.", "r²SCAN+SOC single point with band energies, 2 runs (32 atoms, 40 k-points): 2.5 min (bands at 213 k-points) and 5.0 min (bands at 214 k-points) on 16 vCPUs (Intel Xeon).", "BoltzTraP2, band interpolation and Boltzmann transport, 3 runs (32 atoms, 7 bands): from 20 s to 20 s (both of those: 610 irreducible k-points) on 4 vCPUs (AMD EPYC), summing to 60 s.", "BoltzTraP2, band interpolation and search for valleys (32 atoms, 7 bands, 189 irreducible k-points): 3 s on 4 vCPUs (Intel Xeon).", "Together these used 3.2 vCPU-hours."]}}